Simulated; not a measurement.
{"material": "amorphous Si₅₀Ta₅₀ oxide", "nominal_atomic_percent": {"O": 69.23, "Si": 15.38, "Ta": 15.38}, "how_its_cells_were_made": "The learned potential PET-MAD-S 1.6 cooled 6 melts of about 104 atoms (starting temperature 4300 to 4500 K) at 94 to 99 K/ps, with its pressure corrected to DFT's, to 45% of their starting temperature, and then to 300 K in a few ps. VASP, in r²SCAN+rVV10 without spin, then relaxed each glass's atoms and volume at 0 K. Springs kept the hot anions from pairing. So fast a quench leaves more disorder than a real glass has, and the composition may really crystallise or unmix.", "cell": "Number 4 of 6. One cell's values scatter about the glass's.", "atoms_in_the_cell": {"O": 72, "Si": 16, "Ta": 16}, "structure": {"method": "A learned potential's quench, last relaxed in r²SCAN+rVV10 by our DFT code.", "cubic_cell_side_angstrom": 11.619, "positions_angstrom": {"O": [[9.98, 4.56, 4.67], [2.48, 4.05, 2.74], [5.87, 1.94, 10.33], [2.84, 10.02, 10.69], [0.34, 9.07, 11.03], [5.87, 6.37, 11.06], [8.23, 3.31, 10.79], [11.02, 7.02, 5.08], [10.7, 3.85, 0.83], [0.09, 6.49, 7.59], [8.47, 5.91, 9.67], [5.41, 1.8, 1.34], [8.11, 3.55, 7.85], [1.52, 6.41, 2.7], [1.36, 2.32, 4.23], [5.37, 11.37, 0.17], [7.88, 10.6, 1.65], [11.16, 5.07, 10.07], [0.94, 4.46, 5.37], [0.89, 8.8, 3.53], [5.06, 2.93, 3.77], [0.38, 8.97, 6.24], [10.44, 8.12, 9.2], [7.44, 8.81, 6.82], [1.5, 1.83, 1.55], [9.87, 8.07, 0.77], [6.28, 7.0, 8.29], [8.39, 6.61, 4.73], [3.36, 7.94, 3.77], [8.56, 5.75, 0.66], [3.47, 0.82, 3.9], [6.61, 5.35, 6.16], [3.68, 5.77, 1.27], [6.41, 4.36, 9.37], [9.38, 10.57, 11.15], [9.14, 6.0, 7.35], [5.4, 0.99, 5.69], [5.94, 6.91, 4.0], [8.4, 2.89, 1.84], [3.17, 7.47, 10.48], [5.23, 8.28, 1.39], [3.33, 1.57, 11.23], [10.17, 1.36, 0.47], [4.16, 8.88, 8.65], [7.41, 9.31, 4.33], [0.93, 2.85, 10.78], [5.43, 10.27, 2.97], [1.34, 5.07, 0.43], [9.95, 9.45, 3.22], [10.62, 2.03, 5.98], [6.93, 1.2, 3.12], [11.42, 10.57, 1.39], [1.46, 8.79, 8.78], [6.69, 1.19, 7.96], [0.94, 0.29, 11.1], [0.47, 11.38, 4.2], [9.67, 9.89, 5.71], [7.64, 11.35, 6.0], [11.15, 10.72, 9.14], [4.59, 7.85, 6.06], [6.24, 4.2, 0.97], [7.1, 4.56, 3.63], [10.04, 6.37, 2.75], [10.61, 2.25, 2.99], [2.04, 7.09, 5.95], [3.46, 2.75, 5.72], [7.78, 7.76, 2.12], [2.4, 11.06, 1.91], [3.69, 5.53, 4.91], [9.07, 1.24, 9.48], [2.33, 8.47, 1.33], [5.51, 10.5, 7.25]], "Si": [[0.02, 9.21, 9.45], [2.2, 5.28, 1.76], [9.08, 6.91, 1.59], [3.45, 7.1, 5.18], [4.93, 1.3, 11.45], [9.88, 6.12, 4.35], [4.44, 1.84, 4.78], [6.3, 0.2, 6.76], [1.73, 1.65, 11.56], [0.48, 7.34, 6.27], [2.88, 8.81, 9.59], [6.99, 5.79, 4.66], [0.18, 4.21, 11.31], [8.07, 9.83, 5.73], [2.02, 7.95, 2.83], [9.96, 2.58, 1.53]], "Ta": [[2.55, 4.02, 4.66], [1.56, 10.1, 0.49], [6.34, 8.48, 3.04], [6.6, 3.08, 2.5], [7.45, 2.42, 9.2], [7.39, 5.4, 7.93], [9.71, 9.84, 1.39], [11.15, 3.04, 4.69], [10.34, 0.32, 10.46], [1.75, 0.76, 3.14], [6.27, 11.54, 1.92], [10.26, 6.28, 8.86], [7.29, 4.89, 11.15], [4.42, 7.11, 0.23], [11.25, 9.74, 4.64], [5.61, 8.56, 7.45]]}}, "density": {"method": "The volume that VASP's r²SCAN+rVV10 gave after the learned potential's quench.", "known_error": "It was 4% from the measured density (root mean square) in 45 oxide glasses and dense films.", "g_per_cm3": 4.76}, "thermal_conductivity": {"method": "Calculated by the harmonic theory of Allen and Feldman, in r²SCAN+rVV10 without spin, by our plane-wave PAW DFT code. That relaxed the cell's atoms again at its volume, to 0.003 eV/Å, and found its force constants by perturbation theory, at 500 eV and Γ. They were interpolated to 4×4×4 wavevectors, with the long-ranged forces of the Born charges. A mode's diffusivity sums its couplings to the others by the heat flux, and we gave that sum's delta function a Gaussian's standard deviation of 1.2 meV, which is four spacings of the lower half of the modes. The modes have Bose–Einstein statistics, and the structure is frozen at every temperature. Anharmonicity, the long free paths of sound waves, any electrons' heat and a film's interfaces are left out.", "known_error": "It usually reads low, and it failed its check on films. For about 55 bulk oxide glasses at room temperature, it gave a median 0.8 of the measured value, and 0.65 to 1.1 for eight in ten. About a quarter of those were measured as diffusivities, which we multiplied by our own heat capacities. For 19 oxide and nitride films the median was 0.8 too, but that range was 0.5 to 1.6, and it predicted the changes between one laboratory's films no better than assuming none. In–Zn and In–Ga–Zn oxides read 0.45 to 0.75, and no oxide of Hf or Zr could be checked. Other temperatures are nearly unchecked, and the cold values can be much lower still, as Si₃N₄'s was at 100 K.", "cautions": ["Some of these results are doubtful; see the notes after them."], "at_300_k_w_per_m_k": 0.592, "along_x_y_and_z_at_300_k_w_per_m_k": [0.617, 0.619, 0.541], "by_temperature_w_per_m_k": {"100 K": 0.333, "150 K": 0.434, "200 K": 0.502, "250 K": 0.553, "300 K": 0.592, "400 K": 0.648, "500 K": 0.684, "600 K": 0.707}, "notes_on_the_results": {"cautions": ["In this cell, some interpolated modes away from Γ are imaginary, and are left out."]}}, "dielectric_response": {"method": "Perturbation theory in r²SCAN+rVV10 by our DFT code, on a shifted 2×2×2 mesh, with the ions' part from the harmonic modes at Γ. One soft mode can dominate that part in a cell.", "known_error": "These weren't themselves checked against measurements. In 356 oxide cells both constants were a median 2% above those of a method in VASP, whose static constant erred by about 25% against measured oxides. That one was 1.6 to 1.8 times too high for five of nine films with much La or Zr, and only 0.4 to 0.6 of the four highest measured constants, those of Nb₂O₅, SrTa₂O₆, LaLuO₃ and a bismuth borate.", "electronic_dielectric_constant": 3.0, "static_dielectric_constant": 8.24, "mean_born_charges_e": {"O": -2.02, "Si": 3.75, "Ta": 5.33}}, "run_times": ["r²SCAN+rVV10 relaxation, perturbation theory with a field and Allen–Feldman sums in our DFT code (104 atoms): 584 s on 16 vCPUs (AMD EPYC)."]}